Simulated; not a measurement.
{"formula": "HgGa2Se4", "space_group": "I-4", "property": "band gap", "method": {"name": "HSE06, without phonons or spin–orbit coupling, but for the values that name the coupling", "program": "dft", "known_error": "In our tests on 150 semiconductors to which it gave 1 to 4 eV, HSE06 missed the measured gap by 0.3 eV on average, and was up to about 1 eV too narrow in ionic ones."}, "notes": ["The change that spin–orbit coupling makes to the gap is from HSE06 made self-consistent with it.", "In our tests on 16 gaps under 4 eV, HSE06 with the coupling was 0.2 eV narrower than measured on average, and it can be 1 eV narrower in an ionic crystal."], "values": {"band_gap_eV": 1.9, "gap_type": "direct", "valence_top_at": "Γ", "conduction_bottom_at": "Γ", "least_direct_gap_eV": 1.9, "band_gap_with_spin_orbit_eV": 1.75, "least_direct_gap_with_spin_orbit_eV": 1.75}, "measured": ["The measured band gap is 1.93 eV, a direct gap, at an unstated temperature, taken here to be of the form with space group I-4 (quoted by Chi et al., RSC Advances, 2017).", "A measured gap includes the effects of vibrations and of spin–orbit coupling, which usually narrow it, and an optical one is lower again by the exciton's binding. Where the gap is indirect, a value that isn't said to be direct or indirect may be the lowest direct gap.", "Measured: band gap 1.95 eV.", "Measured: band gap 1.95 eV (300 K, unpolarized, optical absorption).", "Measured: smallest direct gap 1.95 eV (thiogallate, 300 K, optical)."], "structure": {"cell": {"a": 5.756, "c": 10.782}, "sites": [["Hg", "2a", 0, 0, 0], ["Ga", "2b", 0, 0, 0.5], ["Ga", "2c", 0, 0.5, 0.25], ["Se", "8g", 0.2227, 0.24, 0.64]], "relaxed_in": "r²SCAN+rVV10", "starting_structure": "a calculated one from the Materials Project"}, "ground_state": {"method": "r²SCAN+rVV10", "program": "dft", "energy_above_hull_meV_per_atom": 0, "band_gap_eV": 1.41, "band_gap_with_spin_orbit_eV": 1.29, "magnetic_order": "none"}, "run_times": {"this_property": ["HSE06 single point with band energies (7 atoms, 5×5×5 k-mesh, bands at 2 k-points): 30 s on 16 vCPUs (AMD EPYC).", "HSE06 single point (7 atoms, 3×3×3 k-mesh): 7 s on 16 vCPUs (AMD EPYC).", "HSE06+SOC single point (7 atoms, 3×3×3 k-mesh): 39 s on 16 vCPUs (AMD EPYC).", "Together these used 20 vCPU-minutes."]}}